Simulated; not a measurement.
{"formula": "Zr4SnSiC2", "space_group": "P-6m2", "property": "Bader charges", "method": {"name": "r²SCAN, with Bader's analysis of the density", "program": "our DFT code", "known_error": "In our tests on over 100 crystals, our DFT code's and VASP's mean charges of an element differed by 0.01 e in the median, and by about 0.3 e at most, in perchlorates, where our DFT code's match a calculation with all the electrons."}, "notes": ["Sites are numbered by element in the order of the structure's list, and are given only where an element's atoms differ by 0.05 e or more.", "A Bader charge is not an oxidation state: in a salt it's usually smaller, and in an alloy it also counts how the atoms share the space.", "Our own script averages the atoms' charges, and gives any maximum of the density on a bond between two like atoms of a non-metal or metalloid to those atoms.", "Electrons between the atoms, as in an electride, count as an atom's unless the density has a maximum there.", "The values leave out spin–orbit coupling."], "values": {"mean_charges_e": {"Zr": 1.65, "Sn": -0.99, "Si": -1.24, "C": -2.18}, "charges_of_unlike_sites_e": {"Zr1": 1.69, "Zr2": 1.6}, "mean_basin_volumes_Å3": {"Zr": 13.7, "Sn": 28.6, "Si": 24.0, "C": 14.8}}, "structure": {"cell": {"a": 3.352, "c": 14.093}, "sites": [["Zr", "2g", 0, 0, 0.3524], ["Zr", "2h", "1/3", "2/3", 0.1723], ["Sn", "1a", 0, 0, 0], ["Si", "1d", "1/3", "2/3", 0.5], ["C", "2i", "2/3", "1/3", 0.2611]], "relaxed_in": "r²SCAN", "starting_structure": "a calculated one from the Open Quantum Materials Database"}, "ground_state": {"method": "r²SCAN", "program": "our DFT code", "energy_above_hull_meV_per_atom": 101, "magnetic_order": "none"}, "run_times": {"this_property": ["Our DFT code, r²SCAN single point with Bader charges (8 atoms, 900 k-points): 24 s on 4 vCPUs (Intel Xeon)."]}}